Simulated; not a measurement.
{"material": "Al0.67Sc0.33N with Ga on 16.7% of the cation sites, as a (0001) film at 0% biaxial strain", "series": ["Al0.67Sc0.33N with 8 X on cation sites, in a cell of 48 formula units, as a film at 0% strain: the element X changes", "Al0.67Sc0.33N with n Ga on cation sites, in a cell of 48 formula units, as a film at 0% strain: the number n changes", "Al0.67Sc0.33N with 8 Ga on cation sites, in a cell of 48 formula units, as a film: the strain changes"], "method": "Plane-wave PAW DFT in our DFT code, with static nuclei, in a neutral periodic cell of 48 formula units, Al24Sc16Ga8N48. Structures were searched with the learned potential PET-MAD, which also proposed the steps, and relaxed on r²SCAN+rVV10's forces at the k-point (¼, ¼, ¼). Values in r²SCAN, PBEsol and LDA are each relaxed again in that functional, on its own lattice, and HSE06's are single points on the r²SCAN+rVV10 structures. Energies, gaps and charges are taken on four k-points that include Γ, after a search for lower electronic states, which also tries spin in the main method, and in the others if the gap is narrow. A gap is between the last filled and the first empty level there, a defect's included. The smooth cutoff is centred at 570 eV, or 510 eV in HSE06. The film is a bulk cell with no surfaces, whose plane is held at this strain from the same composition's stress-free wurtzite phase (positive is tensile). Its height is free. The cations are in one fixed quasi-random arrangement. Coordinations are Hoppe's effective ones, with their weighted bond lengths. The layered structure is the wurtzite's own cell, relaxed with each column's mean buckling held at zero, so it needn't be a minimum. Two cells' levels are lined up by the mean electrostatic potential at their N atoms. There is no vibrational, surface or interface energy.", "known_errors": ["The checks against measurements give mean differences, for r²SCAN+rVV10 unless another method is named. Our marks were set beforehand. A value's is in brackets, and changes between compositions or stresses have to be within 50% of their size, with 80% going the right way.", "The lattice constant a, against AlScN and GaScN films: 0.8% off on 13 values (mark 1%); the changes are 31% off; 9 of 9 go the right way. This met our marks.", "The ratio c/a, against AlScN, AlBN, GaScN and ZnMgO films: 0.9% off on 20 values (mark 1.5%); the changes are 33% off; 12 of 12 go the right way. This met our marks.", "The HSE06 gap, against AlScN, AlBN, AlYN and ZnMgO films: 12% off on 13 values (mark 10%); the changes are 39% off; 7 of 8 go the right way. This missed our marks.", "The dopant's share past which rock salt is lower than wurtzite, against where it first appears in films: 33% off on 4 values (mark 25%). This missed our marks. It's 49% against 35 to 40% in AlScN, 37% against 58% in ZnMgO, and 19% against 30% in AlCrN.", "Other dopants weren't checked, nor the effects of vacancies or strain.", "VASP's r²SCAN+rVV10 differs by 1% on 7 energies (of 339 meV per formula unit on average).", "In undoped crystals, on 33 energies (of 350 meV per formula unit on average), the differences from the RPA are 3% for r²SCAN+rVV10, 5% for r²SCAN, 9% for PBEsol, 6% for LDA and 4% for HSE06.", "A doped cell's stress-free phases are searched twice, the second time harder. So a lower form may remain.", "Another quasi-random arrangement of the dopants changed 36 energies between phases by 5% on average, and 27 meV per formula unit at most."], "energy_over_the_wurtzite_phase_meV_per_formula_unit": {"layered hexagonal (held flat)": {"r²SCAN+rVV10": 266.5, "r²SCAN": 276.8, "PBEsol": 230.5, "LDA": 226.5, "HSE06": 268.1, "methods_agree_on_the_sign": "yes"}}, "lowest_of_these": {"r²SCAN+rVV10": "wurtzite", "r²SCAN": "wurtzite", "PBEsol": "wurtzite", "LDA": "wurtzite", "HSE06": "wurtzite"}, "changes": {"from": "Al0.67Sc0.33N with Ga on 16.7% of the cation sites, stress-free", "the layered hexagonal (held flat) phase's energy over the wurtzite phase's, in meV per formula unit": {"r²SCAN+rVV10": 146.4, "r²SCAN": 145.5, "PBEsol": 142.8, "LDA": 146.2, "HSE06": 146.9, "methods_agree_on_the_sign": "yes"}, "the wurtzite phase's gap, in eV": {"r²SCAN+rVV10": 0.0, "r²SCAN": -0.01, "PBEsol": 0.0, "LDA": 0.0, "HSE06": 0.0, "methods_agree_on_the_sign": "too close to tell"}, "the wurtzite phase's last filled and first empty levels, in eV": {"HSE06": [0.0, 0.0]}}, "phases": {"wurtzite": {"search": "PET-MAD relaxed 17 starts, of which 17 kept this phase, and r²SCAN+rVV10 refined 1.", "r²SCAN+rVV10": {"a_A": 3.27, "c_A": 5.049, "c_over_a": 1.544, "mean_u": 0.3924, "least_and_most_buckling_of_a_column_A": [0.36, 0.65], "volume_per_cation_site_A3": 23.37, "by_element": {"Al": {"coordination": 4.0, "bond_A": 1.905, "bader_charge_e": 2.49}, "Sc": {"coordination": 4.0, "bond_A": 2.075, "bader_charge_e": 1.88}, "Ga": {"coordination": 4.0, "bond_A": 1.964, "bader_charge_e": 1.64}, "N": {"coordination": 3.8, "bond_A": 1.956, "bader_charge_e": -2.15}}, "mean_stress_in_the_plane_GPa": 0.0}, "r²SCAN": {"a_A": 3.273, "c_A": 5.066}, "PBEsol": {"a_A": 3.273, "c_A": 5.039}, "LDA": {"a_A": 3.249, "c_A": 4.984}, "gap_eV": {"r²SCAN+rVV10": 3.7, "r²SCAN": 3.74, "PBEsol": 3.23, "LDA": 3.19, "HSE06": 4.58}}, "layered hexagonal (held flat)": {"r²SCAN+rVV10": {"a_A": 3.27, "c_A": 4.573, "c_over_a": 1.399, "mean_u": 0.5, "least_and_most_buckling_of_a_column_A": [0.0, 0.0], "volume_per_cation_site_A3": 21.17, "by_element": {"Al": {"coordination": 3.4, "bond_A": 1.851, "bader_charge_e": 2.51}, "Sc": {"coordination": 4.3, "bond_A": 2.047, "bader_charge_e": 1.86}, "Ga": {"coordination": 3.3, "bond_A": 1.882, "bader_charge_e": 1.69}, "N": {"coordination": 3.5, "bond_A": 1.908, "bader_charge_e": -2.16}}, "mean_stress_in_the_plane_GPa": -24.3}, "r²SCAN": {"a_A": 3.273, "c_A": 4.596}, "PBEsol": {"a_A": 3.273, "c_A": 4.553}, "LDA": {"a_A": 3.249, "c_A": 4.497}, "gap_eV": {"r²SCAN+rVV10": 1.94, "r²SCAN": 1.97, "PBEsol": 1.52, "LDA": 1.46, "HSE06": 2.72}, "last_filled_and_first_empty_levels'_shifts_from_the_wurtzite_phase_eV": {"HSE06": [1.33, -0.52]}}}, "r²SCAN+rVV10_structure_of_the_wurtzite_phase": {"cell_A": [[9.809, 0.0, 0.0], [0.0, 11.327, 0.0], [0.0, 0.0, 10.098]], "fractional_positions": {"Al": "0.9994 0.0096 0.0009; 0.1660 0.2429 0.0023; 0.9975 0.1599 0.2504; 0.9943 0.0070 0.5035; 0.9943 0.1677 0.7535; 0.1578 0.9258 0.2560; 0.9909 0.4951 0.5093; 0.9965 0.6701 0.7463; 0.1596 0.9211 0.7501; 0.3333 0.1676 0.2601; 0.5055 0.4071 0.2603; 0.5105 0.2488 0.4997; 0.3394 0.4962 0.0098; 0.5003 0.7480 0.0004; 0.5090 0.9199 0.2568; 0.5115 0.7501 0.5043; 0.5040 0.9129 0.7474; 0.8333 0.2440 0.0008; 0.6695 0.1614 0.2566; 0.8324 0.2484 0.5035; 0.6735 0.1640 0.7484; 0.8367 0.9227 0.2552; 0.6755 0.5002 0.5032; 0.8394 0.9232 0.7489", "Sc": "0.1613 0.4103 0.2385; 0.9976 0.4969 0.9836; 0.1604 0.7556 0.9998; 0.1587 0.7546 0.4929; 0.3327 0.9981 0.0038; 0.5014 0.2522 0.0016; 0.3364 0.9982 0.4854; 0.3304 0.1639 0.7363; 0.5055 0.4166 0.7406; 0.3383 0.6720 0.2419; 0.3319 0.4958 0.4876; 0.3336 0.6692 0.7491; 0.6691 0.9997 0.9942; 0.8319 0.4105 0.2478; 0.8337 0.7567 0.9914; 0.6692 0.6689 0.2461", "Ga": "0.1539 0.2524 0.5010; 0.1639 0.4135 0.7564; 0.9940 0.6719 0.2572; 0.6728 0.9996 0.5046; 0.8313 0.4113 0.7514; 0.6608 0.4970 0.0024; 0.8292 0.7521 0.5059; 0.6720 0.6692 0.7531", "N": "0.9978 0.0020 0.1910; 0.1652 0.2297 0.1916; 0.9903 0.1657 0.4397; 0.1452 0.4159 0.4432; 0.9993 0.0069 0.6915; 0.1475 0.2523 0.6941; 0.9994 0.1717 0.9429; 0.1819 0.4069 0.9579; 0.9949 0.5127 0.1866; 0.1576 0.7634 0.2109; 0.9850 0.6550 0.4516; 0.1481 0.9299 0.4407; 0.9980 0.5028 0.7027; 0.1535 0.7585 0.7026; 0.9985 0.6674 0.9300; 0.1537 0.9293 0.9384; 0.3361 0.0006 0.2215; 0.5022 0.2435 0.2106; 0.3353 0.1827 0.4515; 0.5191 0.4106 0.4506; 0.3334 0.9834 0.6956; 0.5160 0.2403 0.6878; 0.3257 0.1689 0.9421; 0.4950 0.4244 0.9443; 0.3473 0.4888 0.2040; 0.5048 0.7678 0.1854; 0.3467 0.6764 0.4512; 0.5180 0.9078 0.4429; 0.3223 0.4954 0.6914; 0.5132 0.7545 0.6905; 0.3392 0.6595 0.9647; 0.4993 0.9026 0.9338; 0.6696 0.0011 0.2034; 0.8333 0.2331 0.1892; 0.6713 0.1666 0.4451; 0.8327 0.4118 0.4558; 0.6700 0.9991 0.7017; 0.8339 0.2444 0.6916; 0.6761 0.1713 0.9346; 0.8195 0.4041 0.9473; 0.6546 0.4912 0.1954; 0.8408 0.7650 0.1971; 0.6670 0.6629 0.4517; 0.8393 0.9194 0.4455; 0.6808 0.5077 0.6896; 0.8372 0.7582 0.7024; 0.6568 0.6624 0.9491; 0.8483 0.9298 0.9340"}}, "run_times": ["one phase's search with PET-MAD, and its r²SCAN+rVV10 relaxations in our DFT code, 2 runs (96 atoms): 183 to 266 s each on 4 vCPUs (AMD EPYC).", "one phase's r²SCAN+rVV10 relaxations in our DFT code as a clamped film, with starts and steps from PET-MAD (96 atoms): 154 s on 8 vCPUs (AMD EPYC).", "one route's r²SCAN+rVV10 relaxations and elastic bands in our DFT code, with starts and steps from PET-MAD (96 atoms): 649 s on 8 vCPUs (Intel Xeon).", "r²SCAN+rVV10 single points in our DFT code, with a search for lower electronic states and Bader charges (96 atoms): 806 s on 8 vCPUs (Intel Xeon).", "the phases, bands and saddle relaxed again in r²SCAN, in our DFT code, with steps from PET-MAD (96 atoms): 608 s on 8 vCPUs (Intel Xeon).", "r²SCAN single points in our DFT code, with a search for lower electronic states (96 atoms): 301 s on 8 vCPUs (AMD EPYC).", "the phases, bands and saddle relaxed again in PBEsol, in our DFT code, with steps from PET-MAD (96 atoms): 427 s on 8 vCPUs (Intel Xeon).", "PBEsol single points in our DFT code, with a search for lower electronic states (96 atoms): 103 s on 8 vCPUs (Intel Xeon).", "the phases, bands and saddle relaxed again in LDA, in our DFT code, with steps from PET-MAD (96 atoms): 709 s on 8 vCPUs (Intel Xeon).", "LDA single points in our DFT code, with a search for lower electronic states (96 atoms): 162 s on 8 vCPUs (Intel Xeon).", "HSE06 single points in our DFT code, with a search for lower electronic states (96 atoms): 1,041 s on 16 vCPUs (Intel Xeon)."]}